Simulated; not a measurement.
{"formula": "Y2Ti2O5Se2", "space_group": "I4/mmm", "property": "Seebeck coefficient against doping and temperature", "of": {"carriers": "holes"}, "method": {"name": "Boltzmann equation at a constant relaxation time, on r²SCAN's bands with spin–orbit coupling", "program": "The DFT code and BoltzTraP2 26.3.1", "known_error": "In our tests on 18 doped crystals with gaps under 1 eV in r²SCAN, it missed 76 measured coefficients by 24 μV/K in the median, and nine in ten by under 100. Our checks add no k-points between the lines that a note describes, so a value can occasionally be off by several times what they show, above all where many bands cross near an edge, as in a supercell."}, "notes": ["Each mass is that of one parabolic band with as many holes and the same conductivity or Seebeck coefficient. Those are of the holes alone, and count the undoped crystal's own among them.", "While one sign of carrier conducts, the coefficient depends on how the relaxation time changes with energy, and not on its length. The second set of values has scattering in proportion to the density of states, which in doped crystals missed measurements by more, nearly always falling short, and sometimes had the wrong sign.", "Doping only moves the Fermi level in the static crystal's bands, which is crude at 10²¹ per cm³. Phonon drag and polarons are left out, and whether the crystal can be so doped or so heated isn't calculated."], "caution": "Some of these results are doubtful; see the notes after them.", "structure": {"cell": {"a": 3.797, "c": 24.133}, "sites": [["Y", "4e", 0, 0, 0.3439], ["Ti", "4e", 0, 0, 0.0745], ["O", "2a", 0, 0, 0], ["O", "8g", 0, 0.5, 0.0936], ["Se", "4e", 0, 0, 0.201]], "relaxed_in": "r²SCAN", "starting_structure": "a calculated one from the Alexandria database"}, "values": {"net_doping_per_cm3": [1e+18, 1e+19, 1e+20, 1e+21], "seebeck_coefficient_microvolt_per_K": {"300 K": [476, 278, 89, 66], "600 K": [58, 314, 181, 109], "900 K": [-62, 25, 236, 145]}, "seebeck_coefficient_with_scattering_by_density_of_states_microvolt_per_K": {"300 K": [462, 263, 62, -13], "600 K": [200, 292, 119, 9], "900 K": [11, 77, 158, 48]}, "seebeck_coefficient_by_axis_microvolt_per_K": {"a": {"300 K": [476, 278, 88, 64], "600 K": [52, 309, 176, 109], "900 K": [-72, 15, 230, 146]}, "c": {"300 K": [1043, 836, 539, 79], "600 K": [726, 613, 393, 111], "900 K": [528, 504, 367, 134]}}, "conductivity_over_relaxation_time_1e18_per_ohm_m_s": {"300 K": [0.041, 0.41, 3.5, 11], "600 K": [0.14, 0.31, 2.5, 12], "900 K": [0.79, 0.79, 2.0, 13]}, "conductivity_over_relaxation_time_by_axis_1e18_per_ohm_m_s": {"a": {"300 K": [0.062, 0.61, 5.3, 15], "600 K": [0.2, 0.47, 3.6, 17], "900 K": [1.2, 1.2, 2.8, 18]}, "c": {"300 K": [7.4e-05, 0.00083, 0.028, 4.5], "600 K": [0.0037, 0.014, 0.18, 3.5], "900 K": [0.038, 0.05, 0.25, 2.9]}}, "undoped_seebeck_coefficient_microvolt_per_K": {"300 K": 91, "600 K": -34, "900 K": -72}, "undoped_seebeck_coefficient_with_scattering_by_density_of_states_microvolt_per_K": {"300 K": 410, "600 K": 135, "900 K": 3}, "undoped_seebeck_coefficient_by_axis_microvolt_per_K": {"a": {"300 K": 91, "600 K": -40, "900 K": -82}, "c": {"300 K": 1385, "600 K": 745, "900 K": 530}}, "undoped_conductivity_over_relaxation_time_1e18_per_ohm_m_s": {"300 K": 0.0012, "600 K": 0.13, "900 K": 0.79}, "undoped_conductivity_over_relaxation_time_by_axis_1e18_per_ohm_m_s": {"a": {"300 K": 0.0017, "600 K": 0.2, "900 K": 1.2}, "c": {"300 K": 1.2e-06, "600 K": 0.003, "900 K": 0.037}}, "undoped_carriers_of_each_sign_per_cm3": {"300 K": 1.6e+16, "600 K": 2.3e+18, "900 K": 1.7e+19}, "fermi_level_below_the_valence_band_top_eV": {"300 K": [-0.09, -0.03, 0.06, 0.23], "600 K": [-0.18, -0.11, 0.02, 0.21], "900 K": [-0.19, -0.17, -0.05, 0.19]}, "conductivity_mass_in_electron_masses": {"300 K": [0.68, 0.69, 0.8, 2.5], "600 K": [0.97, 0.98, 1.1, 2.3], "900 K": [1.4, 1.4, 1.5, 2.2]}, "seebeck_mass_in_electron_masses": {"300 K": [0.88, 0.86, 0.68, 2.2], "600 K": [0.86, 0.86, 0.88, 2.0], "900 K": [1.1, 1.1, 1.2, 1.9]}, "highest_power_factor_over_relaxation_time_1e10_W_per_m_K2_s": {"300 K": 4.9, "600 K": 15, "900 K": 27}, "doping_at_that_power_factor_per_cm3": {"300 K": 1e+21, "600 K": 1e+21, "900 K": 1e+21}, "seebeck_coefficient_at_that_power_factor_microvolt_per_K": {"300 K": 66, "600 K": 109, "900 K": 145}, "with_a_coefficient_of_at_least_100_microvolt_per_K": {"highest_power_factor_over_relaxation_time_1e10_W_per_m_K2_s": {"300 K": 4.1}, "doping_at_that_power_factor_per_cm3": {"300 K": 3e+19}, "seebeck_coefficient_at_that_power_factor_microvolt_per_K": {"300 K": 177}}, "gap_of_these_bands_eV": 0.42}, "ground_state": {"method": "r²SCAN", "program": "dft", "energy_above_hull_meV_per_atom": 0, "magnetic_order": "none"}, "notes_on_the_results": {"notes": ["The undoped crystal's own electrons and holes change the coefficient by 10 μV/K or more up to 10¹⁹ per cm³ at 600 K and up to 10²⁰ at 900 K, and the second set's often at heavier doping and lower temperature too. Those values, of which some even have their sign reversed, hang on the gap, and on giving electrons and holes the same relaxation time. r²SCAN usually makes a gap too narrow. HSE06 gives these bands a gap of 1.13 eV.", "The bands have a gap of 0.42 eV, against a gap of 0.56 eV without spin–orbit coupling.", "The sums count the calculated bands' states within 1.2 eV of the band edges, with BoltzTraP2's limit on the Fermi function's argument (fd._FD_XMAX) set to 60. For the second set, our script finds the mean squared velocity at each energy in bins of 0.005 meV, on up to eight randomly shifted k-meshes.", "BoltzTraP2 interpolated the bands from 242 k-points that symmetry leaves distinct, and misses further points near the edges by about 1 meV. The crystal's lattice planes lie up to 12.1 Å apart, so each k-point near a band edge was put on a line of 16 across the zone, at right angles to those planes. As a check, the sums were repeated with lines of half as many, and with a Fourier series that is smoother from one line to the next, each time with other random shifts. That changes the given tables of Seebeck coefficients and conductivities by 5% or less, with a coefficient's size taken as at least 86 μV/K and at most 500.", "The undoped values hang on the gap, and the coefficient above all on the assumption that electrons and holes have the same relaxation time. At 600 and 900 K the two sets disagree even in its sign, so the bands alone don't settle it. At 300 K they hold only for a perfect crystal, since a real one's defects can outnumber so few carriers.", "The values without an axis are for grains of all orientations side by side. It can conduct under 5% as well along c as it does at best, so the coefficient there is of little use, and a few carriers of the other sign can set it.", "The highest power factor is sought among the dopings of 10¹⁷ to 10²¹ per cm³ that give the coefficient the carriers' own sign, and leave the Fermi level within 0.5 eV of the gap. At 300, 600 and 900 K it is still rising at one of those limits. At 300 K its coefficient is under 100 μV/K in size, so the carriers' own conduction of heat would leave a poor thermoelectric.", "The remaining notes are on the crystal's structure and ground state.", "At its size, the gap in r²SCAN is typically 20 to 40% too narrow, by our tests, and can be under half the real one."]}, "run_times": {"this_property": ["r²SCAN+SOC single point with band energies, 3 runs (11 atoms, 128 k-points): from 12 s (bands at 30 k-points) to 17 s (bands at 44 k-points) on 16 vCPUs (AMD EPYC), summing to 44 s.", "r²SCAN+SOC single point with band energies (11 atoms, 128 k-points, bands at 174 k-points): 2.0 min on 4 vCPUs (Intel Xeon).", "BoltzTraP2, band interpolation and Boltzmann transport, 3 runs (11 atoms, 8 bands): from 19 s (135 irreducible k-points) to 24 s (242 irreducible k-points) on 4 vCPUs (Intel Xeon), summing to 66 s.", "Together these used 24 vCPU-minutes."]}}